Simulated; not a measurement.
{"material": "monolayer MoSi₂N₄ on graphite", "family": "contacts to monolayer semiconductors", "design": {"channel": "MoSi2N4", "contact": "graphite", "face": null}, "system": "monolayer MoSi₂N₄ on graphite", "channel": "MoSi₂N₄", "contact": "graphite", "contact_structure": "Bernal", "contact_face": "(0001)", "method": "One unstrained sheet on a slab of the contact, relaxed in r²SCAN+rVV10 by our DFT code, with 0.1 eV of Gaussian smearing, from a structure that the learned potential PET-MAD had chosen and relaxed. The free sheet's HSE06 band edges, with spin–orbit shifts from r²SCAN in VASP, are placed by the electrostatic potential at the sheet's innermost atoms. The values are the cells' weighted mean.", "check_against_measurements": {"summary": "Against published spectra of 18 monolayers on clean conductors (such as those of Bruix et al.), hole barriers were 0.20 eV off (root mean square, and 0.64 at worst), and the change from one channel to another 0.13 eV off, while three monolayer transistors' electron barriers (Xing et al. and Liu et al.) were 0.16 to 0.63 eV under the calculated ones. The change from one contact to another is much less sure: in those spectra it was 0.23 eV off, no better than predicting no change (0.20), and in devices, mostly of thicker flakes that were calculated as one sheet, it was 0.34 eV off against 0.42, a gain that rests on one laboratory's series, with only 5 of 14 large calculated changes measured at half their size or more. One more measured contact gave no result, as its relaxation didn't settle. A later comparison, with one spectrum each of MoSSe, WSSe, PtTe₂, phosphorene, arsenene and PbI₂ (such as that of Sakano et al.), was worse: their hole barriers were 0.38 eV off (0.73 for phosphorene), and a change of channel 0.41 eV, against 0.73 for predicting none. Beyond those, only the dichalcogenides of Mo and W, PtSe₂, InSe and GaSe were compared. The other properties, the metallic compounds and most of the other contacts weren't.", "properties": {"electron barrier": {"bar": "missed, with an error of 0.23 eV in a change of contact in spectra, against 0.20 for predicting no change, though it met the bar in devices and, over all the spectra, for a change of channel", "least_change_taken_as_resolved": "0.45 eV"}, "hole barrier": {"bar": "missed, with an error of 0.23 eV in a change of contact in spectra, against 0.20 for predicting no change, though it met the bar in devices and, over all the spectra, for a change of channel", "least_change_taken_as_resolved": "0.45 eV"}}, "failed": {"a barrier's change between two contacts, against spectra": "an error in a change of 0.23 eV, against a bar of 0.40 and 0.20 for predicting no change, though it beat that against devices"}}, "limits": "This is an ideal, clean and static contact to an undoped sheet, unlike a metal that is evaporated straight onto one. The free sheet's edges are moved rigidly, which leaves out the contact's screening of the gap and the mixing of their states. Barriers read from transistors can be far lower. Only pure Fe, Co and Ni have spin, and no charge density wave is looked for, though a contact's free top layer can relax into one. The sheet can shift one thin slab's work function by up to about 0.3 eV.", "definitions": "The electron barrier is the sheet's conduction edge less the Fermi level, and the hole barrier the Fermi level less its valence edge. The spacing is between the two facing planes of atoms. The work of separation parts the two without letting either relax.", "free_sheet": {"structure": "MoSi₂N₄ type (α₁)", "lattice_A": [2.889, 2.889], "ionisation_energy_eV": 5.873, "electron_affinity_eV": 3.496}, "values": {"electron_barrier_eV": 0.953, "hole_barrier_eV": 1.424, "work_function_of_slab_underside_eV": 4.311, "vacuum_level_change_on_adding_sheet_eV": 0.145, "rigid_work_of_separation_J_per_m2": 0.364, "spacing_between_outer_planes_A": 3.291}, "cells": [{"contact_thickness": "3 layers", "contact_strains": [0.0192, 0.0192], "area_A2": 21.69, "weight": 0.52, "values": {"electron_barrier_eV": 1.126, "hole_barrier_eV": 1.251, "work_function_of_slab_underside_eV": 4.484, "vacuum_level_change_on_adding_sheet_eV": 0.14, "rigid_work_of_separation_J_per_m2": 0.355, "spacing_between_outer_planes_A": 3.305}, "largest_force_eV_per_A": 0.009, "structure_from_learned_potential": {"cell_A": [[0.0, 5.004, 0.0], [-4.334, -2.502, 0.0], [0.0, 0.0, 32.051]], "symbols": ["Mo", "N", "Si", "N", "N", "Si", "N", "Mo", "N", "Si", "N", "N", "Si", "N", "Mo", "N", "Si", "N", "N", "Si", "N", "C", "C", "C", "C", "C", "C", "C", "C", "C", "C", "C", "C", "C", "C", "C", "C", "C", "C", "C", "C", "C", "C", "C", "C"], "positions_A": [[-7.224, 2.555, 21.551], [-7.225, 4.224, 22.812], [-7.225, 4.223, 24.546], [-5.779, 3.39, 25.051], [-7.225, 4.225, 20.29], [-7.223, 4.226, 18.557], [-5.778, 3.391, 18.055], [-4.335, 2.555, 21.551], [-4.336, 4.224, 22.812], [-4.335, 4.223, 24.546], [-2.89, 3.39, 25.051], [-4.336, 4.225, 20.29], [-4.334, 4.225, 18.557], [-2.889, 3.392, 18.055], [-5.78, 5.057, 21.551], [-5.78, 6.726, 22.812], [-5.78, 6.726, 24.546], [-4.335, 5.892, 25.051], [-5.78, 6.727, 20.289], [-5.778, 6.728, 18.557], [-4.334, 5.894, 18.055], [0.03, 2.507, 14.374], [-2.137, 1.256, 14.375], [0.03, 0.005, 14.376], [-2.137, -1.246, 14.375], [-3.582, 1.256, 14.376], [-1.415, 2.507, 14.375], [-3.582, -1.246, 14.375], [-1.415, 0.005, 14.376], [0.0, 2.502, 10.65], [-2.167, 1.251, 10.65], [0.0, 0.0, 10.65], [-2.167, -1.251, 10.65], [-2.889, 0.0, 10.65], [-0.722, 1.251, 10.65], [-2.889, 2.502, 10.65], [-0.722, 3.753, 10.65], [0.0, 2.502, 7.0], [-2.167, 1.251, 7.0], [0.0, 0.0, 7.0], [-2.167, -1.251, 7.0], [-3.612, 1.251, 7.0], [-1.445, 2.502, 7.0], [-3.612, -1.251, 7.0], [-1.445, 0.0, 7.0]]}, "structure_after_dft": {"cell_A": [[0.0, 5.004, 0.0], [-4.334, -2.502, 0.0], [0.0, 0.0, 32.051]], "symbols": ["Mo", "N", "Si", "N", "N", "Si", "N", "Mo", "N", "Si", "N", "N", "Si", "N", "Mo", "N", "Si", "N", "N", "Si", "N", "C", "C", "C", "C", "C", "C", "C", "C", "C", "C", "C", "C", "C", "C", "C", "C", "C", "C", "C", "C", "C", "C", "C", "C"], "positions_A": [[-7.235, 2.544, 21.161], [-7.235, 4.212, 22.405], [-7.235, 4.212, 24.14], [-5.791, 3.378, 24.636], [-7.235, 4.212, 19.917], [-7.235, 4.212, 18.182], [-5.79, 3.378, 17.688], [-4.346, 2.544, 21.161], [-4.346, 4.212, 22.405], [-4.346, 4.212, 24.14], [-2.901, 3.378, 24.636], [-4.346, 4.212, 19.917], [-4.346, 4.212, 18.182], [-2.902, 3.378, 17.688], [-5.791, 5.046, 21.161], [-5.791, 6.714, 22.405], [-5.791, 6.714, 24.14], [-4.346, 5.88, 24.636], [-5.791, 6.714, 19.917], [-5.791, 6.714, 18.182], [-4.346, 5.88, 17.688], [0.032, 2.504, 14.382], [-2.135, 1.253, 14.382], [0.032, 0.002, 14.383], [-2.134, -1.249, 14.382], [-3.579, 1.253, 14.382], [-1.412, 2.504, 14.384], [-3.58, -1.249, 14.382], [-1.412, 0.002, 14.382], [0.0, 2.502, 11.037], [-2.167, 1.251, 11.037], [0.0, 0.0, 11.037], [-2.167, -1.251, 11.037], [-2.889, 0.0, 11.037], [-0.722, 1.251, 11.037], [-2.889, 2.502, 11.037], [-0.722, 3.753, 11.037], [0.0, 2.502, 7.672], [-2.167, 1.251, 7.672], [0.0, 0.0, 7.672], [-2.167, -1.251, 7.672], [-3.612, 1.251, 7.672], [-1.445, 2.502, 7.672], [-3.612, -1.251, 7.672], [-1.445, 0.0, 7.672]]}}, {"contact_thickness": "3 layers", "contact_strains": [-0.0208, -0.0208], "area_A2": 65.07, "weight": 0.48, "values": {"electron_barrier_eV": 0.765, "hole_barrier_eV": 1.612, "work_function_of_slab_underside_eV": 4.124, "vacuum_level_change_on_adding_sheet_eV": 0.151, "rigid_work_of_separation_J_per_m2": 0.374, "spacing_between_outer_planes_A": 3.276}, "largest_force_eV_per_A": 0.038, "structure_from_learned_potential": {"cell_A": [[8.668, 0.0, 0.0], [-4.334, 7.507, 0.0], [0.0, 0.0, 32.611]], "symbols": ["Mo", "N", "Si", "N", "N", "Si", "N", "Mo", "N", "Si", "N", "N", "Si", "N", "Mo", "N", "Si", "N", "N", "Si", "N", "Mo", "N", "Si", "N", "N", "Si", "N", "Mo", "N", "Si", "N", "N", "Si", "N", "Mo", "N", "Si", "N", "N", "Si", "N", "Mo", "N", "Si", "N", "N", "Si", "N", "Mo", "N", "Si", "N", "N", "Si", "N", "Mo", "N", "Si", "N", "N", "Si", "N", "C", "C", "C", "C", "C", "C", "C", "C", "C", "C", "C", "C", "C", "C", "C", "C", "C", "C", "C", "C", "C", "C", "C", "C", "C", "C", "C", "C", "C", "C", "C", "C", "C", "C", "C", "C", "C", "C", "C", "C", "C", "C", "C", "C", "C", "C", "C", "C", "C", "C", "C", "C", "C", "C", "C", "C", "C", "C", "C", "C", "C", "C", "C", "C", "C", "C", "C", "C", "C", "C", "C", "C", "C", "C", "C", "C", "C", "C"], "positions_A": [[3.804, 2.82, 22.11], [3.803, 4.489, 23.371], [3.804, 4.488, 25.106], [5.249, 3.654, 25.61], [3.804, 4.49, 20.848], [3.806, 4.489, 19.118], [5.25, 3.656, 18.611], [2.36, 5.322, 22.11], [2.359, 6.991, 23.371], [2.359, 6.99, 25.106], [3.804, 6.156, 25.611], [2.359, 6.992, 20.849], [2.361, 6.992, 19.12], [3.806, 6.158, 18.613], [0.915, 7.824, 22.11], [0.914, 9.493, 23.371], [0.915, 9.492, 25.106], [2.36, 8.659, 25.61], [0.914, 9.494, 20.848], [0.917, 9.494, 19.118], [2.361, 8.66, 18.612], [6.694, 2.82, 22.11], [6.693, 4.489, 23.371], [6.693, 4.488, 25.105], [8.138, 3.654, 25.61], [6.693, 4.49, 20.848], [6.695, 4.49, 19.118], [8.14, 3.656, 18.612], [5.249, 5.322, 22.11], [5.248, 6.991, 23.371], [5.249, 6.99, 25.106], [6.694, 6.157, 25.61], [5.249, 6.992, 20.848], [5.251, 6.992, 19.119], [6.695, 6.158, 18.611], [3.804, 7.824, 22.11], [3.804, 9.493, 23.371], [3.804, 9.492, 25.106], [5.249, 8.659, 25.61], [3.804, 9.494, 20.848], [3.806, 9.494, 19.118], [5.251, 8.66, 18.61], [9.583, 2.82, 22.11], [9.582, 4.489, 23.371], [9.582, 4.488, 25.106], [11.028, 3.654, 25.611], [9.582, 4.49, 20.849], [9.584, 4.49, 19.119], [11.029, 3.656, 18.612], [8.138, 5.322, 22.11], [8.137, 6.991, 23.371], [8.138, 6.99, 25.106], [9.583, 6.157, 25.611], [8.137, 6.992, 20.848], [8.14, 6.992, 19.118], [9.585, 6.158, 18.612], [6.694, 7.824, 22.11], [6.693, 9.493, 23.371], [6.693, 9.492, 25.105], [8.138, 8.659, 25.61], [6.693, 9.494, 20.848], [6.695, 9.494, 19.119], [8.14, 8.66, 18.611], [0.001, -0.002, 14.972], [2.335, 0.576, 14.972], [0.668, 2.309, 14.972], [-0.999, 4.041, 14.971], [-2.666, 5.772, 14.972], [4.668, 1.154, 14.97], [3.002, 2.886, 14.97], [1.334, 4.618, 14.968], [-0.332, 6.35, 14.97], [7.002, 1.731, 14.97], [5.335, 3.463, 14.97], [3.668, 5.195, 14.971], [2.001, 6.928, 14.969], [3.335, 6.543, 14.97], [-2.999, 7.12, 14.97], [-0.333, 1.346, 14.97], [6.668, 3.078, 14.97], [5.002, 4.81, 14.971], [3.668, 0.191, 14.969], [2.001, 1.923, 14.969], [0.334, 3.656, 14.969], [-1.333, 5.388, 14.971], [6.002, 0.768, 14.969], [4.335, 2.501, 14.97], [2.668, 4.233, 14.969], [1.001, 5.965, 14.967], [0.0, 0.0, 10.863], [2.334, 0.577, 10.863], [0.667, 2.31, 10.863], [-1.0, 4.042, 10.863], [-2.667, 5.774, 10.863], [4.667, 1.155, 10.863], [3.0, 2.887, 10.863], [1.334, 4.619, 10.863], [-0.333, 6.352, 10.863], [7.001, 1.732, 10.863], [5.334, 3.465, 10.863], [3.667, 5.197, 10.863], [2.0, 6.929, 10.863], [7.334, 0.385, 10.863], [1.0, 0.962, 10.863], [-0.667, 2.695, 10.863], [-2.334, 4.427, 10.863], [4.667, 6.159, 10.863], [3.334, 1.54, 10.863], [1.667, 3.272, 10.863], [0.0, 5.004, 10.863], [-1.667, 6.737, 10.863], [5.667, 2.117, 10.863], [4.0, 3.85, 10.863], [2.334, 5.582, 10.863], [0.667, 7.314, 10.863], [0.0, 0.0, 7.0], [2.334, 0.577, 7.0], [0.667, 2.31, 7.0], [-1.0, 4.042, 7.0], [-2.667, 5.774, 7.0], [4.667, 1.155, 7.0], [3.0, 2.887, 7.0], [1.334, 4.619, 7.0], [-0.333, 6.352, 7.0], [7.001, 1.732, 7.0], [5.334, 3.465, 7.0], [3.667, 5.197, 7.0], [2.0, 6.929, 7.0], [3.334, 6.544, 7.0], [-3.0, 7.122, 7.0], [-0.333, 1.347, 7.0], [6.668, 3.08, 7.0], [5.001, 4.812, 7.0], [3.667, 0.192, 7.0], [2.0, 1.925, 7.0], [0.333, 3.657, 7.0], [-1.334, 5.389, 7.0], [6.001, 0.77, 7.0], [4.334, 2.502, 7.0], [2.667, 4.234, 7.0], [1.0, 5.967, 7.0]]}, "structure_after_dft": {"cell_A": [[8.668, 0.0, 0.0], [-4.334, 7.507, 0.0], [0.0, 0.0, 32.611]], "symbols": ["Mo", "N", "Si", "N", "N", "Si", "N", "Mo", "N", "Si", "N", "N", "Si", "N", "Mo", "N", "Si", "N", "N", "Si", "N", "Mo", "N", "Si", "N", "N", "Si", "N", "Mo", "N", "Si", "N", "N", "Si", "N", "Mo", "N", "Si", "N", "N", "Si", "N", "Mo", "N", "Si", "N", "N", "Si", "N", "Mo", "N", "Si", "N", "N", "Si", "N", "Mo", "N", "Si", "N", "N", "Si", "N", "C", "C", "C", "C", "C", "C", "C", "C", "C", "C", "C", "C", "C", "C", "C", "C", "C", "C", "C", "C", "C", "C", "C", "C", "C", "C", "C", "C", "C", "C", "C", "C", "C", "C", "C", "C", "C", "C", "C", "C", "C", "C", "C", "C", "C", "C", "C", "C", "C", "C", "C", "C", "C", "C", "C", "C", "C", "C", "C", "C", "C", "C", "C", "C", "C", "C", "C", "C", "C", "C", "C", "C", "C", "C", "C", "C", "C", "C"], "positions_A": [[3.788, 2.81, 21.466], [3.788, 4.478, 22.711], [3.788, 4.478, 24.445], [5.233, 3.644, 24.942], [3.787, 4.478, 20.222], [3.787, 4.478, 18.488], [5.232, 3.644, 17.993], [2.343, 5.312, 21.467], [2.343, 6.98, 22.712], [2.343, 6.98, 24.445], [3.788, 6.146, 24.942], [2.343, 6.98, 20.222], [2.343, 6.98, 18.489], [3.788, 6.146, 17.994], [0.898, 7.814, 21.467], [0.898, 9.483, 22.711], [0.899, 9.483, 24.445], [2.343, 8.649, 24.942], [0.899, 9.482, 20.222], [0.898, 9.482, 18.488], [2.343, 8.648, 17.994], [6.677, 2.81, 21.466], [6.677, 4.478, 22.711], [6.677, 4.478, 24.445], [8.122, 3.644, 24.942], [6.677, 4.478, 20.222], [6.677, 4.478, 18.488], [8.121, 3.643, 17.993], [5.232, 5.312, 21.466], [5.232, 6.98, 22.712], [5.233, 6.98, 24.445], [6.677, 6.146, 24.942], [5.232, 6.98, 20.222], [5.232, 6.98, 18.489], [6.677, 6.146, 17.993], [3.788, 7.814, 21.467], [3.788, 9.482, 22.711], [3.788, 9.483, 24.445], [5.233, 8.649, 24.942], [3.788, 9.482, 20.222], [3.788, 9.482, 18.488], [5.233, 8.648, 17.993], [9.566, 2.81, 21.467], [9.566, 4.478, 22.712], [9.566, 4.478, 24.445], [11.011, 3.644, 24.942], [9.566, 4.478, 20.222], [9.566, 4.477, 18.488], [11.01, 3.644, 17.993], [8.122, 5.312, 21.466], [8.122, 6.98, 22.712], [8.122, 6.98, 24.445], [9.566, 6.146, 24.942], [8.121, 6.981, 20.222], [8.122, 6.98, 18.488], [9.566, 6.146, 17.994], [6.677, 7.814, 21.467], [6.677, 9.483, 22.712], [6.677, 9.483, 24.445], [8.122, 8.649, 24.942], [6.677, 9.482, 20.222], [6.677, 9.482, 18.488], [8.122, 8.649, 17.993], [0.317, 0.292, 14.72], [2.651, 0.869, 14.729], [0.984, 2.602, 14.75], [-0.683, 4.334, 14.714], [-2.35, 6.066, 14.696], [4.985, 1.446, 14.708], [3.318, 3.179, 14.735], [1.651, 4.912, 14.73], [-0.016, 6.644, 14.706], [7.318, 2.024, 14.715], [5.651, 3.756, 14.699], [3.985, 5.489, 14.707], [2.317, 7.221, 14.705], [3.651, 6.836, 14.707], [-2.683, 7.413, 14.717], [-0.017, 1.639, 14.734], [6.985, 3.372, 14.709], [5.318, 5.104, 14.698], [3.984, 0.484, 14.711], [2.318, 2.216, 14.749], [0.651, 3.949, 14.739], [-1.016, 5.681, 14.702], [6.318, 1.062, 14.701], [4.651, 2.794, 14.714], [2.985, 4.527, 14.729], [1.318, 6.259, 14.711], [0.0, 0.0, 11.354], [2.334, 0.577, 11.354], [0.667, 2.31, 11.354], [-1.0, 4.042, 11.354], [-2.667, 5.774, 11.354], [4.667, 1.155, 11.354], [3.0, 2.887, 11.354], [1.334, 4.619, 11.354], [-0.333, 6.352, 11.354], [7.001, 1.732, 11.354], [5.334, 3.465, 11.354], [3.667, 5.197, 11.354], [2.0, 6.929, 11.354], [7.334, 0.385, 11.354], [1.0, 0.962, 11.354], [-0.667, 2.695, 11.354], [-2.334, 4.427, 11.354], [4.667, 6.159, 11.354], [3.334, 1.54, 11.354], [1.667, 3.272, 11.354], [0.0, 5.004, 11.354], [-1.667, 6.737, 11.354], [5.667, 2.117, 11.354], [4.0, 3.85, 11.354], [2.334, 5.582, 11.354], [0.667, 7.314, 11.354], [0.0, 0.0, 8.049], [2.334, 0.577, 8.049], [0.667, 2.31, 8.049], [-1.0, 4.042, 8.049], [-2.667, 5.774, 8.049], [4.667, 1.155, 8.049], [3.0, 2.887, 8.049], [1.334, 4.619, 8.049], [-0.333, 6.352, 8.049], [7.001, 1.732, 8.049], [5.334, 3.465, 8.049], [3.667, 5.197, 8.049], [2.0, 6.929, 8.049], [3.334, 6.544, 8.049], [-3.0, 7.122, 8.049], [-0.333, 1.347, 8.049], [6.668, 3.08, 8.049], [5.001, 4.812, 8.049], [3.667, 0.192, 8.049], [2.0, 1.925, 8.049], [0.333, 3.657, 8.049], [-1.334, 5.389, 8.049], [6.001, 0.77, 8.049], [4.334, 2.502, 8.049], [2.667, 4.234, 8.049], [1.0, 5.967, 8.049]]}}], "run_times": ["starting structure from the learned potential PET-MAD, 2 runs (45 to 141 atoms): 61 to 229 s each on 16 vCPUs (AMD EPYC).", "r²SCAN+rVV10 relaxation in our DFT code (45 atoms): 204 s on 16 vCPUs (AMD EPYC).", "r²SCAN+rVV10 single point in our DFT code (45 atoms): 58 s on 16 vCPUs (AMD EPYC).", "r²SCAN+rVV10 single points on the whole and its two parts in our DFT code (45 atoms): 47 s on 16 vCPUs (AMD EPYC).", "r²SCAN+rVV10 relaxation in our DFT code (141 atoms): 912 s on 60 vCPUs (AMD EPYC).", "r²SCAN+rVV10 single point in our DFT code (141 atoms): 168 s on 60 vCPUs (AMD EPYC).", "r²SCAN+rVV10 single points on the whole and its two parts in our DFT code (141 atoms): 100 s on 60 vCPUs (AMD EPYC)."]}